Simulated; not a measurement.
{"formula": "CsNpBS4", "space_group": "P2_1/m", "property": "effective masses", "method": {"name": "r²SCAN without spin–orbit coupling or phonons, as the bare bands' conductivity masses, averaged over each edge's carriers at 300 K", "program": "The DFT code and BoltzTraP2 26.3.1", "known_error": "We have no test on magnets or on bands as narrow as its electrons', whose masses depend strongly on the functional, and whose real carriers often hop as small polarons."}, "notes": ["A carrier's mass is the harmonic mean over directions.", "The distance to the next band is the least at one k-point, among the states within 0.1 eV of the edge.", "A density-of-states mass is that of one band with both spins which would hold as many carriers.", "The moments are held in their order, which a real crystal may have lost at 300 K. Another order, even of nearly the same energy, can halve or double a heavy mass.", "Values are capped at 50 mₑ. A heavier mass is only rough, and the interpolation's noise can make it far too light.", "In reality an actinide's 5f bands are much changed by spin–orbit coupling and by correlation, which are left out, so the figures for any edge that is made of them are only a rough guide.", "Coordinates of k are in the reciprocal axes of the conventional cell.", "The remaining notes are on the crystal's structure and ground state.", "A partly filled 5f shell has several states in r²SCAN, and a calculation can end in one that is up to 0.1 eV per atom above the lowest, with another gap and another ranking of the magnetic orders.", "The ground state's moments on neptunium are the spins alone, without the orbital moments that spin–orbit coupling brings. The real moments on neptunium, and their order, may be quite different, or they may vanish.", "r²SCAN puts the filled 5f levels of neptunium too high and the empty ones too low, so the real gap may be much wider than r²SCAN's.", "r²SCAN can choose the wrong magnetic order, or give one to a crystal that really has none."], "caution": "Some of these results are doubtful; see the notes after them.", "values": {"electron_mass_mₑ": 8.3, "electron_masses_by_direction_mₑ": {"along a": 4.9, "along b": 6.6, "normal to the ab plane": "over 50"}, "electron_density_of_states_mass_mₑ": 6.4, "effective_density_of_conduction_states_at_300_K_per_cm3": 4.1e+20, "conduction_bottom_at": "Γ", "distance_to_the_next_conduction_band_of_its_spin_eV": 0.0, "distance_to_the_conduction_bottom_of_the_other_spin_eV": 0.83, "hole_mass_mₑ": 2.3, "hole_masses_by_direction_mₑ": {"along b": 1.2, "along a": 2.1, "normal to the ab plane": "over 50"}, "hole_density_of_states_mass_mₑ": 4.4, "effective_density_of_valence_states_at_300_K_per_cm3": 2.3e+20, "valence_top_at": "Γ", "distance_to_the_next_valence_band_of_its_spin_eV": 0.0, "distance_to_the_valence_top_of_the_other_spin_eV": 0.14}, "structure": {"cell": {"a": 6.036, "b": 6.41, "c": 9.234, "beta": 106.06}, "sites": [["Cs", "2e", 0.2295, 0.25, 0.4345], ["Np", "2e", 0.6886, 0.25, 0.9539], ["B", "2e", 0.1485, 0.25, 0.8359], ["S", "2e", 0.1582, 0.25, 0.0479], ["S", "2e", 0.8395, 0.25, 0.7077], ["S", "4f", 0.3191, 0.0072, 0.8005]], "relaxed_in": "r²SCAN", "starting_structure": "a calculated one from the Alexandria database"}, "ground_state": {"method": "r²SCAN", "program": "dft", "energy_above_hull_meV_per_atom": 26, "magnetic_order": "ferromagnetic", "kind_of_order_is_decided_in_this_method": false}, "notes_on_the_results": {"notes": ["Electrons, whose edge lies at Γ: 4.89 mₑ along a, 6.56 along b and 260 normal to the ab plane, with a harmonic mean of 8.31. Their density-of-states mass, that of one band with both spins which would hold as many carriers as all their valleys do, is 6.40 mₑ. At the edge's own wavevector, the next band of its spin lies 0.08 eV higher. Among the states within 0.1 eV of the edge, that vertical distance falls to zero. The other spin's edge lies about 0.83 eV higher.", "Holes, whose edge lies at Γ: 1.23 mₑ along b, 2.09 along a and 220 normal to the ab plane, with a harmonic mean of 2.31. Their density-of-states mass, that of one band with both spins which would hold as many carriers as all their valleys do, is 4.44 mₑ. At the edge's own wavevector, the next band of its spin lies 0.01 eV lower. Among the states within 0.1 eV of the edge, that vertical distance falls to zero. The other spin's edge lies about 0.14 eV lower.", "HSE06 puts the conduction bottom at zone-boundary point k = (0, 0, 0.5), so the electrons' masses may differ from these.", "HSE06 puts the valence top at zone-boundary point k = (0, 0, 0.5), so the holes' masses may differ from these.", "The gap of these bands, 0.80 eV, is well under HSE06's, 1.63, so their edges may be other states than the real ones, or have other shapes.", "The remaining notes are on the crystal's structure and ground state.", "The magnetic order is undecided, since the lowest states are too close to rank with confidence."]}, "run_times": {"this_property": ["r²SCAN single point with band energies, 6 runs (14 atoms, 120 k-points, spin-polarised): from 46 s (bands at 320 k-points) to 2.1 min (bands at 267 k-points) on 16 vCPUs, summing to 8.0 min.", "BoltzTraP2, band interpolation and Boltzmann transport (14 atoms, 14 bands, 775 irreducible k-points): 37 s on 4 vCPUs (AMD EPYC).", "Together these used 2.2 vCPU-hours."]}}